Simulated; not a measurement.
{"formula": "RbH2PO4", "space_group": "I-42d", "property": "relaxed structure and ground state", "method": {"name": "rev-vdW-DF2", "program": "VASP 6.6.1", "in_general": "The crystal is relaxed with density functional theory in VASP, a plane-wave PAW code, using rev-vdW-DF2, a nonlocal van der Waals functional, with spin. DFT starts from a learned potential's guess (PET-MAD or PET-OMat) where that lies near the starting structure, and from the starting structure too where the guess goes far. A few collinear magnetic orders are tried wherever a moment survives, and the relaxation keeps the starting symmetry unless such an order lowers it. All this is at 0 K, for perfectly ordered crystals, without zero-point energy, spin–orbit coupling or a Hubbard U. VASP gives the energies, forces and stresses, and our own optimiser moves the atoms and the cell, with the stress corrected for the finite cutoff.", "caveats": ["In the real crystal, the H of each of the shortest hydrogen bonds lies in one of two places at random. Here it lies midway between them."]}, "values": {"volume_Å3_per_atom": 12.98, "density_g_per_cm3": 2.92, "formation_energy_eV_per_atom": -1.888, "band_gap_eV": 5.43, "least_direct_gap_eV": 5.48, "magnetic_order": "none"}, "structure": {"cell": {"a": 7.565, "c": 7.255}, "sites": [["Rb", "4a", 0, 0, 0], ["H", "8d", 0.3612, 0.25, 0.125], ["P", "4b", 0, 0, 0.5], ["O", "16e", 0.0901, 0.6432, 0.872]], "relaxed_in": "rev-vdW-DF2", "starting_structure": "a calculated one from the Materials Project", "before_relaxation": {"space_group": "I-42d", "cell": {"a": 7.63, "c": 7.481}, "sites": [["Rb", "4a", 0, 0, 0], ["H", "8d", 0.3651, 0.25, 0.125], ["P", "4b", 0, 0, 0.5], ["O", "16e", 0.0918, 0.6406, 0.8681]]}}, "notes_on_the_results": {"notes": ["Relaxed RbH₂PO₄: space group I-42d, 16 atoms in the primitive cell, 12.98 Å³ per atom, 2.92 g/cm³", "Neighbours: Rb has 8 O (4 at 2.93 and 4 at 3.03 Å). H has 2 O at 1.21 Å (177° apart). P has 4 O at 1.56 Å. O has 1 H at 1.21 Å, 1 P at 1.56 Å and 2 Rb at 2.93 and 3.03 Å.", "Formation energy: −1.888 eV per atom, from bcc Rb (space group Im-3m), H₂ molecules, black P (space group Cmce; measured enthalpies start from red P or else from white P, which lies higher) and O₂ molecules.", "Magnetism: no moments survive from a start with parallel spins.", "Band gap (rev-vdW-DF2): 5.43 eV, indirect, from a point near k = (0.31, 0.31, 0) to Γ. The least direct gap is 5.48 eV, at Γ. Here k is in the reciprocal axes of the conventional cell."]}, "run_times": {"this_calculation": ["The learned potential PET-MAD, first guess at the structure, which DFT may not use (16 atoms): 11 s on 4 vCPUs (AMD EPYC).", "VASP, rev-vdW-DF2 single point, 2 runs (16 atoms): 25 s (3×3×3 k-mesh, spin-polarised, light settings) and 37 s (5×5×5 k-mesh) on 32 vCPUs (Intel Xeon).", "The learned potential PET-OMat, finite-difference Hessian to precondition DFT's relaxation (16 atoms): 9 s on 4 vCPUs (Intel Xeon).", "VASP, rev-vdW-DF2 relaxation (16 atoms, 3×3×3 k-mesh, 3 steps): 56 s on 32 vCPUs (Intel Xeon).", "VASP, rev-vdW-DF2 single point with band energies (16 atoms, 45 k-points, bands at 54 k-points): 57 s on 32 vCPUs (Intel Xeon).", "Together these used 95 vCPU-minutes."]}}